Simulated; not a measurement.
{"formula": "SrMg3SiN4", "space_group": "I4_1/a", "property": "relaxed structure and ground state", "method": {"name": "revPBE+D3", "program": "dft", "in_general": "The crystal is relaxed with density functional theory in a plane-wave PAW code, using revPBE+D3, with spin. That is revPBE, a GGA functional, with the D3(BJ) correction for dispersion forces. DFT starts from a learned potential's guess (PET-MAD or PET-OMat) where that lies near the starting structure, and from the starting structure too where the guess goes far. A few collinear magnetic orders are tried wherever a moment survives, and the relaxation keeps the starting symmetry unless such an order lowers it. All this is at 0 K, for perfectly ordered crystals, without zero-point energy, spin–orbit coupling or a Hubbard U."}, "values": {"volume_Å3_per_atom": 12.26, "density_g_per_cm3": 3.68, "formation_energy_eV_per_atom": -1.102, "band_gap_eV": 2.73, "least_direct_gap_eV": 3.06, "magnetic_order": "none"}, "structure": {"origin_choice": 2, "cell": {"a": 11.437, "c": 13.498}, "sites": [["Sr", "16f", 0.2386, 0.0113, 0.3249], ["Mg", "16f", 0.0024, 0.3887, 0.8209], ["Mg", "16f", 0.0191, 0.4089, 0.5603], ["Mg", "16f", 0.0261, 0.4038, 0.0621], ["Si", "16f", 0.0356, 0.4269, 0.3058], ["N", "16f", 0.0444, 0.0961, 0.417], ["N", "16f", 0.0544, 0.076, 0.1994], ["N", "16f", 0.081, 0.0759, 0.6861], ["N", "16f", 0.0937, 0.0849, 0.9489]], "relaxed_in": "revPBE+D3", "starting_structure": "a measured one from the Crystallography Open Database", "before_relaxation": {"space_group": "I4_1/a", "origin_choice": 2, "cell": {"a": 11.495, "c": 13.512}, "sites": [["Sr", "16f", 0.2409, 0.0068, 0.3196], ["Mg", "16f", 0.0063, 0.3931, 0.8193], ["Mg", "16f", 0.0213, 0.4104, 0.5607], ["Mg", "16f", 0.0249, 0.4056, 0.0623], ["Si", "16f", 0.0331, 0.4247, 0.3075], ["N", "16f", 0.0473, 0.0947, 0.4196], ["N", "16f", 0.0554, 0.0783, 0.1985], ["N", "16f", 0.0786, 0.0765, 0.6862], ["N", "16f", 0.0904, 0.0852, 0.9469]]}}, "measured": ["Measured at an unlisted temperature: a = 11.495 Å and c = 13.512 Å (Schmiechen et al., Chemistry of Materials, 2014; COD 4001936). The relaxed volume is 1.1% smaller. In the measured cell, the relaxed fractional coordinates put every atom within 0.10 Å of its measured place."], "notes_on_the_results": {"notes": ["Relaxed SrMg₃SiN₄: space group I4_1/a, 72 atoms in the primitive cell, 12.26 Å³ per atom, 3.68 g/cm³", "Neighbours: Sr has 8 N (7 at 2.62 to 2.96 and 1 at 3.41 Å), 7 Mg at 3.17 to 3.34 Å, 3 Si (1 at 3.19, 1 at 3.21 and 1 at 3.22 Å) and 2 Sr at 3.38 Å [3 more N at 3.70 to 3.79 Å]. Mg1 has 5 N (4 at 2.05 to 2.24 and 1 at 2.76 Å) and 1 Si at 2.75 Å. Mg2 has 4 N at 1.98 to 2.18 Å [MgN₄, with angles of 83 to 125°]. Mg3 has 4 N at 2.04 to 2.22 Å [MgN₄, with angles of 96 to 122°]. Si has 4 N at 1.76 to 1.79 Å [SiN₄ tetrahedron, angles 104 to 117°]. N1 has 1 Si at 1.78 Å, 4 Mg (3 at 2.05 to 2.18 and 1 at 2.76 Å) and 2 Sr at 2.72 and 3.41 Å. N2, N3 and N4 have 1 Si at 1.76 to 1.79 Å, 3 Mg at 1.98 to 2.24 Å and 2 Sr at 2.62 to 2.96 Å. The shortest Mg–Si distance is 2.68 Å and Mg–Mg 2.68 Å.", "Formation energy: −1.102 eV per atom, from fcc Sr (space group Fm-3m), hcp Mg (space group P6_3/mmc), Si (space group Fd-3m) and N₂ molecules.", "Magnetism: no moments survive from a start with parallel spins.", "Band gap (revPBE+D3): 2.73 eV, indirect, from a point near k = (0, 0, 0.83) to Γ. The least direct gap is 3.06 eV, at Γ. Here k is in the reciprocal axes of the conventional cell."]}, "run_times": {"this_calculation": ["The learned potential PET-MAD, first guess at the structure, which DFT may not use (72 atoms): 14 s on 4 vCPUs (AMD EPYC).", "revPBE+D3 single point, 2 runs (72 atoms): 27 s (16 k-points, spin-polarised) and 34 s (4×4×4 k-mesh) on 16 vCPUs (Intel Xeon).", "revPBE+D3 relaxation (72 atoms, 16 k-points, 6 steps): 19 s on 16 vCPUs (AMD EPYC).", "revPBE+D3 single point with band energies, 3 runs (72 atoms, 16 k-points): from 13 s (bands at 6 k-points) to 23 s (bands at 14 k-points) on 16 vCPUs, summing to 56 s.", "s-dftd3, D3 dispersion energies at several volumes (72 atoms): 2 s on 4 vCPUs (AMD EPYC).", "Together these used 37 vCPU-minutes."]}}